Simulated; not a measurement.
{"formula": "Ir2Cu3", "space_group": "R-3m", "property": "plasma frequency and Fermi velocity", "method": {"name": "r²SCAN", "program": "The DFT code and BoltzTraP2 26.3.1", "known_error": "In our tests on 28 metals, its plasma frequencies missed the measured ones by 13% in the median and were mostly too high, most of all in the magnets Fe and FeSn, at 1.7 and 2.6 times the measured."}, "notes": ["BoltzTraP2 interpolated the bands from 3000 irreducible k-points. The sums over the Fermi surface are at 300 K, without spin–orbit coupling. The plasma frequency is Drude's, unscreened. All electrons are taken to have one mean free path λ, which isn't calculated. Correlations that make electrons heavier are left out.", "These are the figures of the magnetic order that is given, and can change much with that order."], "caution": "The crystal's structure or ground state is in some doubt; see the notes after the results.", "structure": {"cell": {"a": 2.655, "c": 31.573}, "sites": [["Ir", "6c", 0, 0, 0.401], ["Cu", "3a", 0, 0, 0], ["Cu", "6c", 0, 0, 0.198]], "relaxed_in": "r²SCAN", "starting_structure": "a calculated one from the Alexandria database"}, "values": {"plasma_frequency_eV": 5.8, "rms_fermi_velocity_1e5_m_per_s": 4.87, "resistivity_times_mean_free_path_1e-16_ohm_m2": 9.04, "lowest_plasma_frequency_eV": 4.0, "highest_plasma_frequency_eV": 6.51, "resistivity_times_mean_free_path_along_best_axis_1e-16_ohm_m2": 7.25, "resistivity_times_mean_free_path_along_worst_axis_1e-16_ohm_m2": 17.8}, "ground_state": {"method": "r²SCAN", "program": "dft", "energy_above_hull_meV_per_atom": 69, "magnetic_order": "antiferromagnetic", "kind_of_order_is_decided_in_this_method": false}, "notes_on_the_results": {"notes": ["The plasma frequency is 6.51 eV in the ab plane and 4.00 along c, with a root mean square of 5.80. On their own k-mesh, these sums have 0.70 states per eV and atom at the Fermi level.", "The resistivity times λ is 7.25 × 10⁻¹⁶ Ω m² in the ab plane and 17.8 along c, with a harmonic mean of 9.04.", "The remaining notes are on the crystal's structure and ground state.", "The magnetic order is undecided, since the lowest states are too close to rank with confidence. DFT often gives a metal weak moments that the real one lacks, so this one's may not be real.", "Spin–orbit coupling takes the ground state's largest spin moment from 0.33 to 0.21 μB."]}, "run_times": {"this_property": ["r²SCAN single point with band energies, 19 runs (10 atoms, 800 k-points, spin-polarised): from 22 s (bands at 66 k-points) to 74 s (bands at 375 k-points) on 16 vCPUs, summing to 15 min.", "BoltzTraP2, band interpolation and Boltzmann transport, 5 runs (10 atoms, 30 bands): from 32 s (66 irreducible k-points) to 99 s (3,000 irreducible k-points) on 4 vCPUs (Intel Xeon), summing to 4.3 min.", "Together these used 4.2 vCPU-hours."]}}